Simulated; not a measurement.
{"formula": "NbVFe2", "space_group": "P4/mmm", "property": "magnetocrystalline anisotropy and orbital moments", "method": {"name": "r²SCAN with spin–orbit coupling, in the projected form, by second variation, summed by tetrahedra", "program": "dft", "known_error": "On 20 ferromagnetic metals in our tests, given their measured structures and orders, it had the measured easy direction for 16 and the anisotropy constant within a factor of two for 10, but another order can reverse its sign. r²SCAN has no unique form for spins that can tilt. On 60 random magnets with small cells, in the DFT code but with smearing, older PAW data and coarser k-meshes, the spin–orbit part in its multicollinear form, which we trust less, differed from the projected form's by a median of 21%, and had the other sign for 6. In the projected form, second variation came within 10% of self-consistent runs for 56 of the 58 of those that had both."}, "notes": ["In the calculated order, spins are opposed in all of the Fe–V pairs at 2.52 Å and in none of the Fe–Fe pairs at 2.82 Å. The real crystal's pattern can be another.", "The anisotropy is for 0 K, and includes the dipolar energy. We haven't tested the orbital moments against measurements.", "The remaining notes are on the crystal's structure and ground state.", "r²SCAN puts the magnetic metals Cr, Fe and Co too low in energy beside many of their compounds, so one that has been made can seem unstable, most of all where that element is among its competing phases.", "r²SCAN can give a metal moments that are too large, or that the real one lacks, and can choose the wrong order."], "caution": "Some of these results are doubtful; see the notes after them.", "structure": {"cell": {"a": 2.959, "c": 6.239}, "sites": [["Nb", "1a", 0, 0, 0], ["V", "1b", 0, 0, 0.5], ["Fe", "2h", 0.5, 0.5, 0.2742]], "relaxed_in": "r²SCAN", "starting_structure": "a calculated one from the Alexandria database"}, "values": {"anisotropy_constant_MJ_per_m3": -0.041, "anisotropy_energy_meV_per_magnetic_atom": -0.0047, "easy_plane_at_right_angles_to": "c", "direction_is_clear_of_the_k_point_error": false, "spin_magnetisation_T": 0.52, "orbital_moments_μB": {"spins along c": {"Nb": -0.013, "V": -0.021, "Fe": 0.051}, "spins along a": {"Nb": -0.008, "V": -0.026, "Fe": 0.051}}}, "ground_state": {"method": "r²SCAN", "program": "dft", "energy_above_hull_meV_per_atom": 103, "magnetic_order": "ferrimagnetic"}, "notes_on_the_results": {"notes": ["Spin–orbit coupling is added to the collinear state by second variation. In r²SCAN the spin moments within atomic spheres are Nb −0.26, V −1.32, Fe 2.29 μB. The magnetic atoms are taken to be those of V and Fe.", "The spins come out lying in the plane at right angles to c. Along c they cost 0.0047 meV per magnetic atom more, so K = −0.041 MJ/m³, to within about 0.025 from the k-points and how they are summed. K is too near its error, so which direction is easier isn't settled.", "In meV per magnetic atom, the energy along a less that along c is made of −0.0059 from spin–orbit coupling in second variation with smearing, +0.0024 from removing the smearing and −0.0012 from the dipolar fields between the atoms (without a sample's shape). Half the change in each element's spin–orbit energy is Nb +0.0065, V −0.0013, Fe −0.0100. That splits what two elements cause together equally between them, and would add up to the first part if second order were exact.", "Orbital moments are means over a site's atoms, projected on orthogonalised (Löwdin) atomic orbitals, in second variation, and positive where parallel to the atom's spin.", "The anisotropy field 2|K|/M would be 0.201 T, but no field, magnetic hardness or energy product is given as a value, since K's sign isn't settled.", "The elements' parts nearly cancel, so second variation may be far off a self-consistent result.", "The dipolar part is summed over the spin density of the run without spin–orbit coupling. It leaves out each atom's field on itself, taking an atom to be all the points that lie nearest to it. With touching spheres as the atoms, it would be −0.0001 meV per magnetic atom, in place of −0.0012.", "In its projected form, r²SCAN sees the spin density only along the direction that is being tested, so a tilt of the spins away from that direction has no exchange field.", "The finest k-mesh has 8,112 points. The directions' energies are summed on it by tetrahedra, which have no smearing but converge more slowly with the k-mesh. The density, the spin and orbital moments and the elements' shares have a Gaussian smearing of 0.1 eV. The PAW data and the cutoff, of 561 eV, are the defaults of the DFT code."]}, "run_times": {"this_property": ["r²SCAN single point (4 atoms, 1,014 k-points, spin-polarised): 14 s on 4 vCPUs (Intel Xeon).", "NumPy and SciPy, dipolar sum over the spin density: 1 s on 4 vCPUs (Intel Xeon).", "r²SCAN single point with force-theorem magnetic anisotropy, continued from the converged state (4 atoms, 1,014 k-points, 8,112-point k-mesh for the non-self-consistent bands, spin-polarised): 1.7 min on 4 vCPUs (Intel Xeon).", "Together these used 7.7 vCPU-minutes."]}}